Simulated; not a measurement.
{"material": "amorphous TiO₂", "defect": "Ca in place of Ti", "method": "These results are calculated by density functional theory, in the hybrid HSE06 unless a key names another functional. The film is modelled by 6 periodic cells, with no surface, which were chosen from 8 for a low energy and a wide gap. First the learned potential PET-MAD-S 1.6 quenched them from the melt at about 50 K/ps, with springs to keep hot anions from pairing. r²SCAN then aged each by keeping whichever of over 100 local disturbances lowered it, and r²SCAN+rVV10 relaxed it to zero stress. Plain r²SCAN then relaxed its atoms once more. Each site is a random Ti atom of a cell. The film only relaxes about the defect, and isn't melted or annealed with it, so an impurity that was there during growth may be bonded otherwise. Our plane-wave PAW DFT code relaxed each charge at fixed volume and spin, first in r²SCAN (500 eV) from distorted starts and from the neighbouring charges' structures, and then in HSE06 (450 eV) from the best of those, at Γ. Spin–orbit coupling and zero-point motion are left out. Charged cells have Kumagai and Oba's correction, and vertical levels that of Gake et al., both in our own code, with the film's dielectric constants from perturbation theory in r²SCAN, at Γ in one to three of its cells.", "known_error": "In our tests, mostly on vacancies, H and main-group guests in oxides and nitrides, a site's thermodynamic level in HSE06 moved by 0.05 eV in VASP at the same structures (root mean square), by 0.2 in a cell four times as large, and by 0.2 with 60% more starts, which moved a mean of six sites by 0.1. Most hardly moved, and a few by 1 eV or more. Those starts moved HSE06's vertical levels by 0.4 eV, and formation energies in both HSE06 and r²SCAN by 0.2, apart from two sites in Si₃N₄. Where we compared them, HSE06's gaps of such cells lay from about 1.5 eV under measured ones (SiO₂ and AlN) to about 1 over (Nb₂O₅), so whether a level near an edge is in a real film's gap isn't settled.", "check_against_measurements": "In HSE06, eleven vertical levels in amorphous oxides were 0.9 eV from measured absorption, photoemission and detrapping energies (root mean square), which misses our bar of 0.6, though an absorption also has the attraction that these leave out. The error in a change was 1.2 eV, against 2.1 for predicting none. HSE06's thermodynamic levels in two silicate glasses failed against redox potentials in melts: under 80% of pairs were in order, and changes were worse than predicting none. A melt compensates each charge and these cells don't, and the errors follow the defect's charge, by about 1 eV for each unit.", "definitions": "A level is the Fermi level at which two relaxed charges are equal in energy, whatever barrier lies between them. A vertical level keeps the atoms of its first charge, and has no attraction between electron and hole. Each method's edges are its own highest filled and lowest empty levels of the same cell with nothing added. They can be tail states, and they and the film's own traps can lie on the miscoordinated atoms that a fast quench leaves. U is the level at which a charge gains an electron less that at which it loses one. It is given only at sites where every carrier is on or beside the defect, and the spin on the Ca changes in both steps with no bond between anions made or broken, so its mean needn't be the difference of the mean levels. A carrier counts as spread if under about half of it lies in a sphere of 15 atoms' volume. So small a cell can't hold a shallow, hydrogen-like state. A state with no unpaired electron is spin-restricted. Each method has its own state of each charge, which is the lowest that it found, except that one with a spread carrier has to be 0.7 eV lower to count, and one with a carrier trapped elsewhere 0.5 eV. Charges that weren't tried can be lower, as the film itself can trap further carriers. A bond is any contact within 0.45 Å of the covalent radii's sum that no third atom bridges at over 80°. Formation energies have the Fermi level at the method's own valence edge, and exchange atoms with fcc Ca and ω-Ti. They leave out what the glass itself gained, where undoing the defect shows a gain. If the Ca held all the change, its formal valence would be the charge plus 4. An atom's spin or share is that in its Voronoi cell.", "charges_tried": ["0", "−1", "−2"], "site": "5 of 6", "place_angstrom": [0.62, 4.04, 2.14], "bonds_of_the_Ti_that_was_there_in_r2scan": "O at 1.80, O at 1.85, O at 1.89, O at 1.94, O at 2.11, O at 2.24 Å", "the_host_cells_atoms_by_number_of_bonds_in_r2scan": {"O": {"2": 16, "3": 49, "4": 7}, "Ti": {"5": 12, "6": 21, "7": 3}}, "structure_before_relaxing_made_from_the_r2scan_host": {"lattice_angstrom": [[10.598, 0.088, -0.123], [0.089, 10.547, -0.091], [-0.128, -0.089, 11.126]], "positions_angstrom": {"O1": [3.13, 9.48, 5.54], "O2": [3.75, 8.34, 9.42], "O3": [0.63, 1.91, 8.08], "O4": [7.34, 2.26, 3.4], "O5": [7.53, 2.37, 9.15], "O6": [6.27, 10.16, 5.37], "O7": [8.81, 9.53, 0.02], "O8": [8.12, 7.13, 4.63], "O9": [8.92, 0.26, 5.01], "O10": [9.63, 1.46, 10.42], "O11": [5.44, 4.07, 9.72], "O12": [1.95, 5.38, 2.14], "O13": [6.67, 7.08, 6.96], "O14": [5.39, 8.2, 3.67], "O15": [3.64, 4.04, 0.66], "O16": [0.79, 0.66, 3.8], "O17": [9.02, 5.43, 6.49], "O18": [6.1, 1.52, 6.97], "O19": [10.34, 7.64, 5.94], "O20": [7.91, 5.31, 10.35], "O21": [2.17, 3.1, 3.22], "O22": [5.11, 6.12, 11.08], "O23": [2.23, 6.89, 5.01], "O24": [5.13, 3.42, 3.04], "O25": [3.52, 4.98, 4.67], "O26": [7.21, 5.79, 2.03], "O27": [8.35, 9.03, 6.47], "O28": [0.64, 10.0, 6.58], "O29": [6.01, 10.56, 2.42], "O30": [3.5, 0.93, 7.66], "O31": [9.66, 4.08, 8.82], "O32": [0.9, 4.98, 6.38], "O33": [2.56, 6.31, 10.87], "O34": [4.18, 6.16, 2.51], "O35": [1.37, 2.35, 0.89], "O36": [4.38, 1.67, 1.07], "O37": [5.25, 1.43, 9.38], "O38": [9.12, 7.21, 8.45], "O39": [0.69, 5.95, 9.11], "O40": [3.6, 5.98, 8.48], "O41": [7.16, 1.04, 0.64], "O42": [3.0, 0.09, 2.86], "O43": [9.89, 7.13, 0.0], "O44": [0.43, 8.78, 4.14], "O45": [6.05, 5.76, 4.3], "O46": [0.76, 10.27, 1.14], "O47": [2.78, 3.23, 9.5], "O48": [1.81, 7.35, 7.38], "O49": [5.58, 9.85, 10.35], "O50": [8.08, 4.43, 4.51], "O51": [7.53, 10.13, 8.44], "O52": [6.28, 7.63, 9.26], "O53": [3.29, 3.84, 7.0], "O54": [4.33, 6.8, 6.23], "O55": [10.52, 4.6, 0.42], "O56": [8.95, 1.49, 7.19], "O57": [2.75, 0.55, 10.2], "O58": [6.61, 8.27, 1.22], "O59": [4.0, 8.55, 0.94], "O60": [9.91, 2.73, 2.27], "O61": [2.97, 8.24, 3.13], "O62": [1.12, 8.0, 1.58], "O63": [0.93, 8.61, 9.83], "O64": [8.27, 8.79, 3.0], "O65": [1.73, 1.91, 5.9], "O66": [6.5, 4.29, 7.0], "O67": [9.08, 0.44, 2.24], "O68": [4.9, 9.3, 7.54], "O69": [9.97, 2.68, 5.0], "O70": [6.81, 3.5, 1.24], "O71": [4.1, 1.34, 4.84], "O72": [-0.13, 4.94, 3.57], "Ti73": [7.53, 0.26, 6.55], "Ti74": [-0.62, 4.42, 5.19], "Ti75": [2.81, 5.58, 6.51], "Ti76": [2.39, 1.54, 4.17], "Ti77": [2.83, 2.16, 11.14], "Ti78": [10.36, 1.41, 0.96], "Ti79": [6.63, 4.93, 0.08], "Ti80": [4.56, 0.14, 6.1], "Ti81": [7.0, 7.32, 3.13], "Ti82": [5.91, 1.85, 1.92], "Ti83": [4.88, 7.5, 7.9], "Ti84": [9.0, 1.65, 3.63], "Ti85": [9.2, 8.66, 4.8], "Ti86": [9.77, 5.48, 10.18], "Ti87": [9.52, 2.36, 8.8], "Ti88": [4.16, 10.36, 9.14], "Ti89": [2.43, 2.4, 7.66], "Ti90": [1.58, 8.54, 5.8], "Ti91": [3.72, 4.79, 10.17], "Ti92": [6.8, 0.66, 9.95], "Ti93": [6.84, 4.29, 3.14], "Ti94": [7.78, 9.87, 1.47], "Ti95": [1.46, 9.57, 2.8], "Ti96": [2.67, 6.98, 1.54], "Ti97": [10.57, 8.75, 0.02], "Ti98": [10.46, 6.39, 7.28], "Ti99": [7.19, 5.58, 5.88], "Ti100": [4.5, 9.42, 2.48], "Ti101": [0.01, 1.09, 6.36], "Ti102": [2.07, 7.3, 9.3], "Ti103": [7.72, 8.19, 8.07], "Ti104": [3.97, 6.92, 4.31], "Ti105": [6.11, 2.94, 8.19], "Ti106": [3.55, 4.41, 2.94], "Ti107": [5.35, 7.99, 10.91], "Ca108": [0.62, 4.04, 2.14]}}, "gap_in_hse06_ev": 4.22, "gap_in_r2scan_ev": 2.98, "levels": [{"charges": "0/−1", "above_valence_edge_in_hse06_ev": 2.51, "below_conduction_edge_in_hse06_ev": 1.7, "above_valence_edge_in_r2scan_ev": 1.47, "notes_on_hse06": ["Here the spin changes on the atoms beside the Ca, and hardly on the Ca itself."]}, {"charges": "−1/−2", "above_valence_edge_in_hse06_ev": 0.85, "below_conduction_edge_in_hse06_ev": 3.37, "above_valence_edge_in_r2scan_ev": 0.17, "notes_on_hse06": ["Here the spin changes on the atoms beside the Ca, and hardly on the Ca itself."]}, {"charges": "0/−2", "above_valence_edge_in_hse06_ev": 1.68, "below_conduction_edge_in_hse06_ev": 2.54, "above_valence_edge_in_r2scan_ev": 0.82}], "vertical_levels": [{"from_charge": "−1", "to_charge": "−2", "above_valence_edge_in_hse06_ev": 2.51, "below_conduction_edge_in_hse06_ev": 1.71}], "states_in_hse06": [{"charge": "0", "unpaired_electrons": 0, "carriers": "on or beside the defect", "lowest_of_the_charges_tried_at_fermi_levels": "below 1.68 eV", "formation_energy_in_r2scan_ev": 4.14, "bonds_of_the_added_Ca": "O at 2.12, O at 2.17, O at 2.21, O at 2.25, O at 2.42, O at 2.46 Å", "new_bonds_between_anions": ["O43–O55 at 1.41 Å"], "other_minima": [{"uncorrected_energy_over_this_in_hse06_ev": -0.32, "unpaired_electrons": 0, "carriers": "some trapped elsewhere in the film"}, {"uncorrected_energy_over_this_in_hse06_ev": 0.49, "unpaired_electrons": 0}], "unpaired_electrons_tried_in_either_method": [0, 2], "starts": {"HSE06": 3, "r²SCAN": 18}, "largest_force_ev_per_angstrom": 0.017, "relaxed_positions_of_atoms_that_moved_over_0.15_angstrom": {"O7": [8.89, 9.32, 0.1], "O10": [9.58, 1.19, 10.32], "O12": [2.08, 5.51, 2.33], "O20": [7.77, 5.33, 10.24], "O21": [2.32, 3.03, 3.19], "O31": [9.77, 3.92, 9.31], "O35": [1.24, 2.29, 0.69], "O43": [9.74, 6.98, 0.24], "O50": [8.0, 4.34, 4.66], "O55": [10.45, 5.76, 0.35], "O60": [9.65, 2.61, 2.05], "O67": [9.12, 0.29, 2.26], "O69": [9.97, 2.6, 4.87], "O72": [-0.28, 5.14, 3.84], "Ti86": [9.52, 5.68, 9.81], "Ca108": [0.48, 4.16, 2.01]}}, {"charge": "−1", "unpaired_electrons": 1, "carriers": "on or beside the defect", "formation_energy_in_r2scan_ev": 5.61, "correction_included_in_hse06_ev": 0.01, "bonds_of_the_added_Ca": "O at 2.16, O at 2.23, O at 2.27, O at 2.31, O at 2.45 Å", "atoms_with_most_spin": [{"atom": "O72", "spin": 0.86, "from_the_added_atom_angstrom": 2.3, "bonds": "Ti at 1.84, Ca at 2.31 Å"}, {"atom": "O50", "spin": 0.14, "from_the_added_atom_angstrom": 3.9, "bonds": "Ti at 1.89, Ti at 1.94, Ti at 2.08 Å"}], "other_minima": [{"uncorrected_energy_over_this_in_hse06_ev": -0.35, "unpaired_electrons": 1, "carriers": "some trapped elsewhere in the film"}, {"uncorrected_energy_over_this_in_hse06_ev": -0.19, "unpaired_electrons": 1, "carriers": "some trapped elsewhere in the film"}], "unpaired_electrons_tried_in_either_method": [1], "starts": {"HSE06": 4, "r²SCAN": 14}, "largest_force_ev_per_angstrom": 0.034, "relaxed_positions_of_atoms_that_moved_over_0.15_angstrom": {"O3": [0.71, 2.08, 8.15], "O5": [7.66, 2.43, 9.32], "O6": [6.25, 10.22, 5.61], "O7": [8.81, 9.09, 0.21], "O10": [9.59, 1.21, 10.46], "O17": [9.0, 5.58, 6.39], "O18": [6.55, 1.81, 6.98], "O21": [2.35, 2.96, 3.26], "O30": [3.65, 0.98, 7.57], "O31": [9.36, 4.14, 8.29], "O35": [1.46, 2.11, 0.77], "O37": [5.4, 1.44, 9.28], "O39": [0.71, 5.84, 8.96], "O43": [10.2, 6.57, 0.09], "O46": [0.68, 10.07, 1.13], "O55": [10.31, 3.87, -0.59], "O56": [9.12, 1.35, 7.47], "O57": [2.85, 0.54, 10.08], "O58": [6.4, 8.36, 1.35], "O62": [1.1, 7.85, 1.72], "O63": [0.88, 8.39, 9.96], "O66": [6.53, 4.46, 7.03], "O72": [-0.4, 5.3, 3.76], "Ti74": [-0.69, 4.39, 5.33], "Ti80": [4.41, 0.02, 6.06], "Ti86": [9.67, 5.29, 9.77], "Ti87": [9.65, 2.52, 8.99], "Ti97": [10.55, 8.35, 0.17], "Ti105": [6.33, 3.05, 8.21], "Ca108": [0.08, 4.55, 1.63]}}, {"charge": "−2", "unpaired_electrons": 0, "lowest_of_the_charges_tried_at_fermi_levels": "above 1.68 eV", "formation_energy_in_r2scan_ev": 5.78, "correction_included_in_hse06_ev": 0.13, "bonds_of_the_added_Ca": "O at 2.18, O at 2.19, O at 2.25, O at 2.33, O at 2.42 Å", "unpaired_electrons_tried_in_either_method": [0, 2], "starts": {"HSE06": 2, "r²SCAN": 11}, "largest_force_ev_per_angstrom": 0.03, "relaxed_positions_of_atoms_that_moved_over_0.15_angstrom": {"O3": [0.72, 2.12, 8.12], "O5": [7.67, 2.44, 9.33], "O6": [6.26, 10.24, 5.63], "O7": [8.81, 9.11, 0.2], "O10": [9.62, 1.22, 10.43], "O16": [0.82, 0.64, 3.65], "O17": [8.99, 5.64, 6.37], "O18": [6.58, 1.85, 6.96], "O21": [2.37, 2.95, 3.23], "O30": [3.66, 0.99, 7.56], "O31": [9.36, 4.17, 8.3], "O35": [1.49, 2.08, 0.75], "O37": [5.41, 1.45, 9.27], "O39": [0.7, 5.87, 8.98], "O43": [10.19, 6.6, 0.1], "O46": [0.7, 10.07, 1.12], "O50": [7.93, 4.35, 4.64], "O55": [10.33, 3.89, -0.59], "O56": [9.13, 1.38, 7.45], "O57": [2.86, 0.54, 10.06], "O58": [6.4, 8.36, 1.34], "O60": [9.88, 2.66, 2.14], "O62": [1.1, 7.85, 1.71], "O63": [0.88, 8.41, 9.96], "O66": [6.48, 4.51, 7.13], "O72": [-0.36, 5.18, 3.79], "Ti80": [4.4, 0.02, 6.06], "Ti84": [9.11, 1.7, 3.52], "Ti86": [9.67, 5.31, 9.79], "Ti87": [9.66, 2.55, 8.98], "Ti97": [10.56, 8.38, 0.16], "Ti105": [6.32, 3.05, 8.23], "Ca108": [-0.01, 4.63, 1.7]}}]}